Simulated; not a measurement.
{"formula": "NaFe3(SO4)2(OH)6", "space_group": "C2", "property": "lattice thermal conductivity", "of": {"temperature_K": 300}, "method": {"name": "the phonons' Boltzmann equation with three-phonon, four-phonon and isotope scattering but none by spins, and wave-like tunnelling between branches, on forces from r²SCAN+U", "program": "The DFT code, phono3py 4.13 and FourPhonon 1.3, with our own scripts for the force constants", "known_error": "In our tests near 300 K, some in PBEsol, crystals that were too anharmonic for this method or had imaginary modes came out at 0.3 to 4 times the measured value."}, "notes": ["The forces are those of the antiferromagnetic state that was calculated, at 0 K. Heat that the spins carry is left out, and so is their scattering of phonons. That scattering would lower the lattice's part, above all where the spins are disordered. In our test at 300 K, MnF₂, MnO and MnTe, and NiO and Fe₂O₃ with a U, came out at 0.7 to 1.4 times their measured conductivities, but Cr₂O₃ at 3.4 times.", "Wavevectors q are in the reciprocal axes of the conventional cell.", "The remaining notes are on the crystal's structure and ground state.", "In our tests on oxides, the gap in r²SCAN with a U missed measured ones by 0.5 eV on average, and was about as often too wide as too narrow.", "r²SCAN+U can choose the wrong magnetic order, or give one to a crystal that really has none."], "caution": "Some of these results are doubtful; see the notes after them.", "structure": {"cell": {"a": 11.782, "b": 7.344, "c": 6.936, "beta": 121.2}, "sites": [["Na", "2a", 0, 0, 0], ["Fe", "2b", 0, 0.9812, 0.5], ["Fe", "4c", 0.249, 0.7322, 0.9998], ["H", "4c", 0.012, 0.688, 0.6936], ["H", "4c", 0.0126, 0.2781, 0.6919], ["H", "4c", 0.1931, 0.4824, 0.7183], ["S", "4c", 0.1868, 0.4819, 0.3141], ["O", "4c", 0.069, 0.1704, 0.7434], ["O", "4c", 0.07, 0.7944, 0.7421], ["O", "4c", 0.098, 0.4828, 0.4036], ["O", "4c", 0.1613, 0.3165, 0.1744], ["O", "4c", 0.1615, 0.6471, 0.1742], ["O", "4c", 0.1734, 0.9818, 0.4955], ["O", "4c", 0.2426, 0.4826, 0.8827]], "relaxed_in": "r²SCAN+U (U = 2.5 eV on Fe)", "starting_structure": "a measured one from the Crystallography Open Database"}, "values": {"conductivity_W_per_m_K": null}, "ground_state": {"method": "r²SCAN+U", "program": "dft", "energy_above_hull_meV_per_atom": 0, "magnetic_order": "antiferromagnetic"}, "notes_on_the_results": {"notes": ["The conductivity isn't settled, since the calculation gives its phonons a mean width of 13.0% of their frequencies, which is too wide for the method, whose limit is 8%. That width may be the method's error, since the crystal has stiff bonds, with phonons up to 3583 cm⁻¹, and where such bonds swing, as in a molecular ion, this method can overstate four-phonon scattering. Without four-phonon scattering, whose calculated rates are unsure once they are so high, the mean width would be 5.0%. The fitted force constants give no imaginary phonon.", "The solution itself came to 1.14 W/(m K), as a mean over directions. That and the figures below may be far off, and count as no values. In our tests, crystals that were too anharmonic mostly came out at 0.4 to 0.9 times their measured conductivities, but CuI at 4 times. The force constants were fitted to the forces in 70 randomly displaced supercells, with Born charges found by perturbation theory with PBEsol+U, on the crystal as relaxed in that, with a U of 3.5 eV on Fe.", "By direction, the solution came to 0.88 W/(m K) along a, 1.30 along b and 0.94 along c, and its principal values are 0.77, 1.30 and 1.36. The lowest lies 26° from a.", "The heat capacity is 2.52 MJ/(m³ K). In displacements as large as classical thermal motion's, the cubic forces are 16% of the harmonic ones. The strongest bonds set that figure, which says little of a loosely held atom. Over all the modes, most of which carry little heat, the phonons' widths are on average 13.0% of their frequencies, and would be 5.0% without four-phonon scattering. Four-phonon collisions make 28% of the scattering of those that carry the heat.", "Half of the heat is carried by phonons below 75 cm⁻¹, and nine tenths below 370, in a spectrum that reaches 3583 and whose widest gap runs from 1210 to 3514. Half is carried by free paths of over 2.7 nm, in modes that hold 0.81% of the heat capacity. Half is carried by phonons that are faster than 2.6 km/s, and half by those that live longer than 1.2 ps. These medians follow whichever modes still carry the heat, so more scattering can raise them.", "By frequency, in steps of 50 cm⁻¹ from zero, the shares of the heat are 33, 33, 7, 4, 3, 4, 6, 3, 2 and 3%, with 3% above 500. By branch, counted from the lowest at each wavevector, the first 6 carry 18, 15, 6, 9, 16 and 3%, and the other 72 together 34%.", "These are the 8 modes with the largest shares of the heat on this mesh of 210 wavevectors, each with its number of equivalent wavevectors, its frequency, speed and lifetime, and their joint share: branch 1 at q = (0, 0, 1/7), ×2, 27 cm⁻¹, 3.2 km/s, 15 ps, 6.2%; branch 1 at q = (0, 1/5, 0), ×2, 31 cm⁻¹, 3.3 km/s, 8.8 ps, 4.7%; branch 2 at q = (1/3, 0, 0), ×2, 40 cm⁻¹, 3.1 km/s, 7.8 ps, 3.8%; branch 2 at q = (0, 1/5, 0), ×2, 35 cm⁻¹, 3.4 km/s, 5.8 ps, 3.5%; branch 5 at q = (1/3, 1/5, −1/7), ×4, 75 cm⁻¹, 4.7 km/s, 1.8 ps, 3.3%; branch 1 at q = (1/3, 0, −1/7), ×2, 32 cm⁻¹, 3.1 km/s, 6.5 ps, 3.3%; branch 5 at q = (1/3, 0, 0), ×2, 67 cm⁻¹, 5.1 km/s, 2.4 ps, 3.0%; branch 2 at q = (0, 0, 1/7), ×2, 30 cm⁻¹, 3.3 km/s, 6.0 ps, 2.7%. The modes nearest Γ also stand for the longer waves that the mesh misses, so their shares, and those of the lowest frequencies, depend on the mesh. The four-phonon rates are sampled at random, so the lifetime and share of a mode that is scattered mostly that way can be far off.", "It would be 30% higher without four-phonon scattering, the same with one isotope of each element, and the same by relaxation times, which treat every collision as resisting the flow. Tunnelling between modes gives 49% of it, or 0.56 W/(m K), which is left out of the shares of the heat above. Our own correction for the longest sound waves, which phono3py's mesh samples poorly, gives 9% of the conductivity. In grains of 100 nm, whose walls scatter every phonon, it is 1.08 W/(m K), or 95% as much. That includes 0.56 W/(m K) of tunnelling, which was calculated again with the walls' scattering added to the modes' widths. Of the heat in those grains, tunnelling aside, half is carried below 77 cm⁻¹ and nine tenths below 380, and the lowest three branches carry 34%. With tunnelling, the conductivity within such a grain is 0.83 W/(m K) along a, 1.24 along b and 0.89 along c. Tunnelling isn't calculated again for the mean values without four-phonon scattering and with one isotope of each element, but is held at 0.56 W/(m K).", "By the fitted force constants, the lowest optical mode at Γ is 44 cm⁻¹, with 88% of its kinetic energy on Na; and the lowest mode of the waves that double the cell, at q = (1/2, 1/2, 0), is 33 cm⁻¹, with 85% of its kinetic energy on Na. Under 40 cm⁻¹ the fit can be off by tens of cm⁻¹, and can hide a weak instability. A mode can be low because its atoms are heavy, so these shares needn't show which atom is held most loosely.", "At 300 K its phonons are strongly damped. Heat then also shifts their frequencies, which is left out, and can change the value by a third or more. The widths and the four-phonon share may be too high, and the conductivity too low, since the crystal has stiff bonds, with phonons up to 3583 cm⁻¹, and where such bonds swing, as in a molecular ion, this method can overstate four-phonon scattering. Hydrogen's zero-point motion is large, and its effect on the force constants is left out. In our test, r²SCAN gave LiH 1.5 times its measured conductivity, and NaH 3 times a pressed pellet's.", "A separate calculation of its harmonic spectrum, by frozen waves, found no imaginary mode at its own wavevectors.", "The remaining notes are on the crystal's structure and ground state.", "The crystal's relaxation began in space group R-3m with 26 atoms in the primitive cell, and didn't keep that symmetry.", "In rougher runs, whose k-points may differ, another magnetic order lies only 0.6 meV per Fe above the one that is given, and has a gap in r²SCAN+U that is about 0.3 eV narrower.", "A non-collinear magnetic order, of which none was calculated, is likely to be lower."]}, "run_times": {"this_property": ["Drawing of randomly displaced supercells: 10 s on 4 vCPUs (AMD EPYC).", "r²SCAN+U single point, 74 runs (spin-polarised): from 19 s (156 atoms, 2 k-points) to 2.5 min (260 atoms, 6 k-points) on 16 vCPUs (AMD EPYC), summing to 64 min.", "PBEsol+U single point, 2 runs (52 atoms, spin-polarised): 16 s (24 k-points) and 41 s (90 k-points) on 16 vCPUs (AMD EPYC).", "PBEsol+U relaxation (52 atoms, 24 k-points, spin-polarised, 8 steps): 46 s on 16 vCPUs (AMD EPYC).", "PBEsol+U single point with band energies, 2 runs (52 atoms, 90 k-points, spin-polarised): 58 s (bands at 15 k-points) and 84 s (bands at 52 k-points) on 16 vCPUs (AMD EPYC).", "PBEsol+U DFPT permittivity and Born charges with their ground state (52 atoms, 36 k-points, further k-points of its own for the field's response, spin-polarised): 1.7 min on 16 vCPUs (AMD EPYC).", "phono3py and FourPhonon, phonon Boltzmann transport with three-phonon scattering and randomly sampled four-phonon processes, after a fit of force constants to given forces (26 atoms, 210 three-phonon q-points): 24 min on 16 vCPUs (AMD EPYC).", "Together these used 25 vCPU-hours."]}}